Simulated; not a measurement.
{"series": "Wet etching by HF, with 3 further water molecules: SiH(OH) in a ring of SiH₂", "what_changes": "the ring's size", "about": "These values are gathered from the members' own records, and the series may have further members that aren't given here. A pair of members is compared in the methods that have both. The methods disagree on it if two put it in opposite orders, each by more than any stated margin, and it's otherwise too close to tell if one is within that margin. Signs are counted likewise. A percentage is null where the mean size is within the margin. Agreement between methods doesn't show that they're right.", "quantities": [{"quantity": "the free-energy barrier at 25 °C, in kJ/mol, as the largest rise from the separate reactants, their complex or an intermediate", "methods_and_checks": ["Each cluster is a free molecule, whose name gives the bond that breaks after a dash, or as atoms 1 and 2 of its SMILES, and one step's rate isn't a film's etch rate. The functionals' values are def2-TZVPD single points by PySCF 2.15.1, in SMD water unless another continuum is named, on B3LYP-D4's structures, which a learned potential proposed, and with B3LYP-D4's vibrations. Any CCSD(T) is Psi4 1.11's DLPNO, with MP2's correction to the basis limit and ωB97M-V's solvation. The separate reactants are the cluster alone, and the etchant with its waters, each at 1 mol/L but for water, which is pure. Every method's barrier is along the path whose top is the lowest found by ωB97M-V, though it may start from a minimum beside that path, and every method's highest free energy is on that same path, which needn't be the lowest by the other methods. These calculations missed their check against measurements. ωB97M-V's barriers are 13 kJ/mol (17%) off on average for molecules in water, and order 49 of 53 clearly different pairs rightly, but its differences are about as far off as the measured ones are large. Against films' etch rates it's 27 kJ/mol (30%) off for Si, Ge and their compounds, and 44 (54%) too low for metals' oxides. It orders only 24 of 35 clear pairs of films rightly, and wrongly makes nitride faster than silica in dilute HF, and Ge slower than Si in H₂O₂."], "members": [{"member": "SiH(OH)–SiH₂ in the ring SiH(OH)(SiH₂)₃", "note": "Associative.", "ωB97M-V": 54.6, "PBE0-D3(BJ)": 54.9, "r²SCAN-D4": 50.6, "LC-ωPBE-D3(BJ)": 65.2, "CCSD(T)": 64.3, "ωB97M-V in C-PCM": 61.0}, {"member": "SiH(OH)–SiH₂ in the ring SiH(OH)(SiH₂)₄", "note": "Associative.", "ωB97M-V": 66.1, "PBE0-D3(BJ)": 73.2, "r²SCAN-D4": 69.9, "LC-ωPBE-D3(BJ)": 87.3, "ωB97M-V in C-PCM": 78.4}, {"member": "SiH(OH)–SiH₂ in the ring SiH(OH)(SiH₂)₅", "note": "Associative.", "ωB97M-V": 76.8, "PBE0-D3(BJ)": 83.7, "r²SCAN-D4": 78.6, "LC-ωPBE-D3(BJ)": 98.7, "ωB97M-V in C-PCM": 88.0}], "agreement": {"margin": 4.0, "all methods": {"on_each_member's_sign": {"agree": 3, "disagree": 0}, "on_each_pair's_order": {"agree": 3, "disagree": 0}}, "PBE0-D3(BJ) against ωB97M-V": {"on_each_member's_sign": {"agree": 3, "disagree": 0}, "on_each_pair's_order": {"agree": 3, "disagree": 0}, "mean_difference": 4.77, "mean_absolute_difference_as_percent_of_the_mean_size": 7.2, "mean_absolute_difference_in_changes_between_members_as_percent_of_their_mean_size": 30.6}, "r²SCAN-D4 against ωB97M-V": {"on_each_member's_sign": {"agree": 3, "disagree": 0}, "on_each_pair's_order": {"agree": 3, "disagree": 0}, "mean_difference": 0.533, "mean_absolute_difference_as_percent_of_the_mean_size": 4.9, "mean_absolute_difference_in_changes_between_members_as_percent_of_their_mean_size": 35.1}, "LC-ωPBE-D3(BJ) against ωB97M-V": {"on_each_member's_sign": {"agree": 3, "disagree": 0}, "on_each_pair's_order": {"agree": 3, "disagree": 0}, "mean_difference": 17.9, "mean_absolute_difference_as_percent_of_the_mean_size": 27.2, "mean_absolute_difference_in_changes_between_members_as_percent_of_their_mean_size": 50.9}, "ωB97M-V in C-PCM against ωB97M-V": {"on_each_member's_sign": {"agree": 3, "disagree": 0}, "on_each_pair's_order": {"agree": 3, "disagree": 0}, "mean_difference": 9.97, "mean_absolute_difference_as_percent_of_the_mean_size": 15.1, "mean_absolute_difference_in_changes_between_members_as_percent_of_their_mean_size": 26.6}}}, {"quantity": "the path's highest free energy above the separate reactants at 25 °C, in kJ/mol", "methods_and_checks": ["Each cluster is a free molecule, whose name gives the bond that breaks after a dash, or as atoms 1 and 2 of its SMILES, and one step's rate isn't a film's etch rate. The functionals' values are def2-TZVPD single points by PySCF 2.15.1, in SMD water unless another continuum is named, on B3LYP-D4's structures, which a learned potential proposed, and with B3LYP-D4's vibrations. Any CCSD(T) is Psi4 1.11's DLPNO, with MP2's correction to the basis limit and ωB97M-V's solvation. The separate reactants are the cluster alone, and the etchant with its waters, each at 1 mol/L but for water, which is pure. Every method's barrier is along the path whose top is the lowest found by ωB97M-V, though it may start from a minimum beside that path, and every method's highest free energy is on that same path, which needn't be the lowest by the other methods. These calculations missed their check against measurements. ωB97M-V's barriers are 13 kJ/mol (17%) off on average for molecules in water, and order 49 of 53 clearly different pairs rightly, but its differences are about as far off as the measured ones are large. Against films' etch rates it's 27 kJ/mol (30%) off for Si, Ge and their compounds, and 44 (54%) too low for metals' oxides. It orders only 24 of 35 clear pairs of films rightly, and wrongly makes nitride faster than silica in dilute HF, and Ge slower than Si in H₂O₂."], "members": [{"member": "SiH(OH)–SiH₂ in the ring SiH(OH)(SiH₂)₃", "ωB97M-V": 54.6, "PBE0-D3(BJ)": 54.9, "r²SCAN-D4": 50.6, "LC-ωPBE-D3(BJ)": 65.2, "CCSD(T)": 64.3, "ωB97M-V in C-PCM": 61.0}, {"member": "SiH(OH)–SiH₂ in the ring SiH(OH)(SiH₂)₄", "ωB97M-V": 66.1, "PBE0-D3(BJ)": 73.2, "r²SCAN-D4": 69.9, "LC-ωPBE-D3(BJ)": 87.3, "ωB97M-V in C-PCM": 78.4}, {"member": "SiH(OH)–SiH₂ in the ring SiH(OH)(SiH₂)₅", "ωB97M-V": 76.8, "PBE0-D3(BJ)": 83.7, "r²SCAN-D4": 78.6, "LC-ωPBE-D3(BJ)": 98.7, "ωB97M-V in C-PCM": 88.0}], "agreement": {"margin": 4.0, "all methods": {"on_each_member's_sign": {"agree": 3, "disagree": 0}, "on_each_pair's_order": {"agree": 3, "disagree": 0}}, "PBE0-D3(BJ) against ωB97M-V": {"on_each_member's_sign": {"agree": 3, "disagree": 0}, "on_each_pair's_order": {"agree": 3, "disagree": 0}, "mean_difference": 4.77, "mean_absolute_difference_as_percent_of_the_mean_size": 7.2, "mean_absolute_difference_in_changes_between_members_as_percent_of_their_mean_size": 30.6}, "r²SCAN-D4 against ωB97M-V": {"on_each_member's_sign": {"agree": 3, "disagree": 0}, "on_each_pair's_order": {"agree": 3, "disagree": 0}, "mean_difference": 0.533, "mean_absolute_difference_as_percent_of_the_mean_size": 4.9, "mean_absolute_difference_in_changes_between_members_as_percent_of_their_mean_size": 35.1}, "LC-ωPBE-D3(BJ) against ωB97M-V": {"on_each_member's_sign": {"agree": 3, "disagree": 0}, "on_each_pair's_order": {"agree": 3, "disagree": 0}, "mean_difference": 17.9, "mean_absolute_difference_as_percent_of_the_mean_size": 27.2, "mean_absolute_difference_in_changes_between_members_as_percent_of_their_mean_size": 50.9}, "ωB97M-V in C-PCM against ωB97M-V": {"on_each_member's_sign": {"agree": 3, "disagree": 0}, "on_each_pair's_order": {"agree": 3, "disagree": 0}, "mean_difference": 9.97, "mean_absolute_difference_as_percent_of_the_mean_size": 15.1, "mean_absolute_difference_in_changes_between_members_as_percent_of_their_mean_size": 26.6}}}, {"quantity": "the free energy of the whole reaction with the neutral reagent, between separate molecules with no explicit water at 25 °C, in kJ/mol", "methods_and_checks": ["Each cluster is a free molecule, whose name gives the bond that breaks after a dash, or as atoms 1 and 2 of its SMILES, and one step's rate isn't a film's etch rate. The functionals' values are def2-TZVPD single points by PySCF 2.15.1, in SMD water unless another continuum is named, on B3LYP-D4's structures, which a learned potential proposed, and with B3LYP-D4's vibrations. Any CCSD(T) is Psi4 1.11's DLPNO, with MP2's correction to the basis limit and ωB97M-V's solvation. The separate reactants are the cluster alone, and the etchant with its waters, each at 1 mol/L but for water, which is pure.", "Against eight measured equilibria, ωB97M-V's net reactions are 28 kJ/mol (109%) too favourable for the four in which HF replaces a borate's OH, and 6 (47%) off on average for the rest.", "Against the NBS tables (Wagman et al., J. Phys. Chem. Ref. Data 11, Suppl. 2, 1982), ωB97M-V in SMD hydrates a lone HF 14 kJ/mol (43%) too weakly, and a water 4 kJ/mol (16%) too strongly, which by itself makes the side with HF too high."], "members": [{"member": "SiH(OH)–SiH₂ in the ring SiH(OH)(SiH₂)₃", "ωB97M-V": -161.1, "PBE0-D3(BJ)": -140.9, "r²SCAN-D4": -157.0, "LC-ωPBE-D3(BJ)": -153.5, "CCSD(T)": -155.7, "ωB97M-V in C-PCM": -159.9}, {"member": "SiH(OH)–SiH₂ in the ring SiH(OH)(SiH₂)₄", "ωB97M-V": -123.9, "PBE0-D3(BJ)": -101.9, "r²SCAN-D4": -118.2, "LC-ωPBE-D3(BJ)": -111.5, "CCSD(T)": -115.8, "ωB97M-V in C-PCM": -122.7}, {"member": "SiH(OH)–SiH₂ in the ring SiH(OH)(SiH₂)₅", "ωB97M-V": -112.0, "PBE0-D3(BJ)": -89.5, "r²SCAN-D4": -106.6, "LC-ωPBE-D3(BJ)": -97.1, "CCSD(T)": -102.9, "ωB97M-V in C-PCM": -108.6}], "agreement": {"margin": 4.0, "all methods": {"on_each_member's_sign": {"agree": 3, "disagree": 0}, "on_each_pair's_order": {"agree": 3, "disagree": 0}}, "PBE0-D3(BJ) against ωB97M-V": {"on_each_member's_sign": {"agree": 3, "disagree": 0}, "on_each_pair's_order": {"agree": 3, "disagree": 0}, "mean_difference": 21.6, "mean_absolute_difference_as_percent_of_the_mean_size": 16.3, "mean_absolute_difference_in_changes_between_members_as_percent_of_their_mean_size": 4.7}, "r²SCAN-D4 against ωB97M-V": {"on_each_member's_sign": {"agree": 3, "disagree": 0}, "on_each_pair's_order": {"agree": 3, "disagree": 0}, "mean_difference": 5.07, "mean_absolute_difference_as_percent_of_the_mean_size": 3.8, "mean_absolute_difference_in_changes_between_members_as_percent_of_their_mean_size": 3.3}, "LC-ωPBE-D3(BJ) against ωB97M-V": {"on_each_member's_sign": {"agree": 3, "disagree": 0}, "on_each_pair's_order": {"agree": 3, "disagree": 0}, "mean_difference": 11.6, "mean_absolute_difference_as_percent_of_the_mean_size": 8.8, "mean_absolute_difference_in_changes_between_members_as_percent_of_their_mean_size": 14.9}, "CCSD(T) against ωB97M-V": {"on_each_member's_sign": {"agree": 3, "disagree": 0}, "on_each_pair's_order": {"agree": 3, "disagree": 0}, "mean_difference": 7.53, "mean_absolute_difference_as_percent_of_the_mean_size": 5.7, "mean_absolute_difference_in_changes_between_members_as_percent_of_their_mean_size": 7.5}, "ωB97M-V in C-PCM against ωB97M-V": {"on_each_member's_sign": {"agree": 3, "disagree": 0}, "on_each_pair's_order": {"agree": 3, "disagree": 0}, "mean_difference": 1.93, "mean_absolute_difference_as_percent_of_the_mean_size": 1.5, "mean_absolute_difference_in_changes_between_members_as_percent_of_their_mean_size": 4.5}}}]}